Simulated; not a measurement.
{"series": "Ions by the loss of F from ZrHₙF2, in the gas", "what_changes": "the number of H ligands, n", "about": "These values are gathered from the members' own records, and the series may have further members that aren't given here. A pair of members is compared in the methods that have both. The methods disagree on it if two put it in opposite orders, each by more than any stated margin, and it's otherwise too close to tell if one is within that margin. Signs are counted likewise. A percentage is null where the mean size is within the margin. Agreement between methods doesn't show that they're right.", "quantities": [{"quantity": "the threshold at 0 K of dissociative attachment, with the electron on what is lost, in eV", "methods_and_checks": ["A threshold is the least energy that an electron has to bring for the parts at rest, with no barrier or resonance calculated, and a negative one means that the step gives out energy. Single points in PySCF, in a triple-zeta basis with diffuse functions (quadruple zeta for CCSD(T)), on ωB97X-D3(BJ) structures, with a shared spin–orbit shift and, unless the value is vertical, zero-point energy. A member may never have been made. Each ion has the lowest form that any start reached. Other isomers weren't searched for, and may lie lower. Thresholds of attachment aren't checked against measurements."], "members": [{"member": "e⁻ + ZrHF2 → ZrHF + F⁻", "ωB97M-V": 3.6, "PBE0-D3(BJ)": 3.54, "r²SCAN-D4": 3.6, "B2GP-PLYP-D3(BJ)": 3.62, "CCSD(T)": 3.67}, {"member": "e⁻ + ZrH2F2 → ZrH2F + F⁻", "ωB97M-V": 3.57, "PBE0-D3(BJ)": 3.55, "r²SCAN-D4": 3.62, "B2GP-PLYP-D3(BJ)": 3.56, "CCSD(T)": 3.62}], "agreement": {"margin": 0.05, "all methods": {"on_each_member's_sign": {"agree": 2, "disagree": 0}, "on_each_pair's_order": {"agree": 0, "disagree": 0, "too_close_to_tell": 1}}, "PBE0-D3(BJ) against ωB97M-V": {"on_each_member's_sign": {"agree": 2, "disagree": 0}, "on_each_pair's_order": {"agree": 0, "disagree": 0, "too_close_to_tell": 1}, "mean_difference": -0.04, "mean_absolute_difference_as_percent_of_the_mean_size": 1.1, "mean_absolute_difference_in_changes_between_members_as_percent_of_their_mean_size": null}, "r²SCAN-D4 against ωB97M-V": {"on_each_member's_sign": {"agree": 2, "disagree": 0}, "on_each_pair's_order": {"agree": 0, "disagree": 0, "too_close_to_tell": 1}, "mean_difference": 0.025, "mean_absolute_difference_as_percent_of_the_mean_size": 0.7, "mean_absolute_difference_in_changes_between_members_as_percent_of_their_mean_size": null}, "B2GP-PLYP-D3(BJ) against ωB97M-V": {"on_each_member's_sign": {"agree": 2, "disagree": 0}, "on_each_pair's_order": {"agree": 0, "disagree": 0, "too_close_to_tell": 1}, "mean_difference": 0.005, "mean_absolute_difference_as_percent_of_the_mean_size": 0.4, "mean_absolute_difference_in_changes_between_members_as_percent_of_their_mean_size": null}, "CCSD(T) against ωB97M-V": {"on_each_member's_sign": {"agree": 2, "disagree": 0}, "on_each_pair's_order": {"agree": 0, "disagree": 0, "too_close_to_tell": 1}, "mean_difference": 0.06, "mean_absolute_difference_as_percent_of_the_mean_size": 1.7, "mean_absolute_difference_in_changes_between_members_as_percent_of_their_mean_size": null}}}, {"quantity": "the threshold at 0 K of dissociative ionisation, in eV", "methods_and_checks": ["A threshold is the least energy that an electron has to bring for the parts at rest, with no barrier or resonance calculated, and a negative one means that the step gives out energy. Single points in PySCF, in a triple-zeta basis with diffuse functions (quadruple zeta for CCSD(T)), on ωB97X-D3(BJ) structures, with a shared spin–orbit shift and, unless the value is vertical, zero-point energy. A member may never have been made. Each ion has the lowest form that any start reached. Other isomers weren't searched for, and may lie lower. The check that follows covers only the members that are marked as within it. On 16 measured thresholds of dissociative ionisation (of halomethanes, three hydrides and three carbonyls), ωB97M-V is off by a mean of 0.25 eV (2.1%), which passes the limit of 3% that was set beforehand, as do its trends."], "members": [{"member": "e⁻ + ZrHF2 → ZrHF⁺ + F + 2 e⁻", "ωB97M-V": 13.88, "PBE0-D3(BJ)": 13.84, "r²SCAN-D4": 14.02, "B2GP-PLYP-D3(BJ)": 13.99, "CCSD(T)": 14.06}, {"member": "e⁻ + ZrH2F2 → ZrH2F⁺ + F + 2 e⁻", "ωB97M-V": 14.41, "PBE0-D3(BJ)": 14.31, "r²SCAN-D4": 14.45, "B2GP-PLYP-D3(BJ)": 14.46, "CCSD(T)": 14.49}], "agreement": {"margin": 0.05, "all methods": {"on_each_member's_sign": {"agree": 2, "disagree": 0}, "on_each_pair's_order": {"agree": 1, "disagree": 0}}, "PBE0-D3(BJ) against ωB97M-V": {"on_each_member's_sign": {"agree": 2, "disagree": 0}, "on_each_pair's_order": {"agree": 1, "disagree": 0}, "mean_difference": -0.07, "mean_absolute_difference_as_percent_of_the_mean_size": 0.5, "mean_absolute_difference_in_changes_between_members_as_percent_of_their_mean_size": 11.3}, "r²SCAN-D4 against ωB97M-V": {"on_each_member's_sign": {"agree": 2, "disagree": 0}, "on_each_pair's_order": {"agree": 1, "disagree": 0}, "mean_difference": 0.09, "mean_absolute_difference_as_percent_of_the_mean_size": 0.6, "mean_absolute_difference_in_changes_between_members_as_percent_of_their_mean_size": 18.9}, "B2GP-PLYP-D3(BJ) against ωB97M-V": {"on_each_member's_sign": {"agree": 2, "disagree": 0}, "on_each_pair's_order": {"agree": 1, "disagree": 0}, "mean_difference": 0.08, "mean_absolute_difference_as_percent_of_the_mean_size": 0.6, "mean_absolute_difference_in_changes_between_members_as_percent_of_their_mean_size": 11.3}, "CCSD(T) against ωB97M-V": {"on_each_member's_sign": {"agree": 2, "disagree": 0}, "on_each_pair's_order": {"agree": 1, "disagree": 0}, "mean_difference": 0.13, "mean_absolute_difference_as_percent_of_the_mean_size": 0.9, "mean_absolute_difference_in_changes_between_members_as_percent_of_their_mean_size": 18.9}}}, {"quantity": "the threshold at 0 K of dissociative attachment, with the electron on what remains, in eV", "methods_and_checks": ["A threshold is the least energy that an electron has to bring for the parts at rest, with no barrier or resonance calculated, and a negative one means that the step gives out energy. Single points in PySCF, in a triple-zeta basis with diffuse functions (quadruple zeta for CCSD(T)), on ωB97X-D3(BJ) structures, with a shared spin–orbit shift and, unless the value is vertical, zero-point energy. A member may never have been made. Each ion has the lowest form that any start reached. Other isomers weren't searched for, and may lie lower. Thresholds of attachment aren't checked against measurements."], "members": [{"member": "e⁻ + ZrHF2 → ZrHF⁻ + F", "note": "In the reference determinant of CCSD(T), ZrHF⁻ is a mixture of spins (⟨S²⟩ is 0.93, against 0.75 for a pure doublet), which makes CCSD(T) and B2GP-PLYP-D3(BJ) less sure.", "ωB97M-V": 6.1, "PBE0-D3(BJ)": 6.02, "r²SCAN-D4": 6.14, "B2GP-PLYP-D3(BJ)": 6.23, "CCSD(T)": 6.03}, {"member": "e⁻ + ZrH2F2 → ZrH2F⁻ + F", "note": "The methods disagree on the spin of ZrH2F⁻: the singlet is lower in B2GP-PLYP-D3(BJ), by up to 0.04 eV. The relaxed ZrH2F⁻ is taken as the triplet in every method.", "ωB97M-V": 6.16, "PBE0-D3(BJ)": 5.95, "r²SCAN-D4": 6.07, "B2GP-PLYP-D3(BJ)": 6.24, "CCSD(T)": 6.23}], "agreement": {"margin": 0.05, "all methods": {"on_each_member's_sign": {"agree": 2, "disagree": 0}, "on_each_pair's_order": {"agree": 0, "disagree": 1}}, "PBE0-D3(BJ) against ωB97M-V": {"on_each_member's_sign": {"agree": 2, "disagree": 0}, "on_each_pair's_order": {"agree": 0, "disagree": 1}, "mean_difference": -0.145, "mean_absolute_difference_as_percent_of_the_mean_size": 2.4, "mean_absolute_difference_in_changes_between_members_as_percent_of_their_mean_size": 216.7}, "r²SCAN-D4 against ωB97M-V": {"on_each_member's_sign": {"agree": 2, "disagree": 0}, "on_each_pair's_order": {"agree": 0, "disagree": 1}, "mean_difference": -0.025, "mean_absolute_difference_as_percent_of_the_mean_size": 1.1, "mean_absolute_difference_in_changes_between_members_as_percent_of_their_mean_size": 216.7}, "B2GP-PLYP-D3(BJ) against ωB97M-V": {"on_each_member's_sign": {"agree": 2, "disagree": 0}, "on_each_pair's_order": {"agree": 0, "disagree": 0, "too_close_to_tell": 1}, "mean_difference": 0.105, "mean_absolute_difference_as_percent_of_the_mean_size": 1.7, "mean_absolute_difference_in_changes_between_members_as_percent_of_their_mean_size": 83.3}, "CCSD(T) against ωB97M-V": {"on_each_member's_sign": {"agree": 2, "disagree": 0}, "on_each_pair's_order": {"agree": 1, "disagree": 0}, "mean_difference": 0.0, "mean_absolute_difference_as_percent_of_the_mean_size": 1.1, "mean_absolute_difference_in_changes_between_members_as_percent_of_their_mean_size": 233.3}}}]}